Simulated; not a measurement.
{"formula": "TiTa2Sn", "space_group": "Cmcm", "property": "Bader charges", "method": {"name": "r²SCAN, with Bader's analysis of the density", "program": "our DFT code", "known_error": "In our tests on over 100 crystals, our DFT code's and VASP's mean charges of an element differed by 0.01 e in the median, and by about 0.3 e at most, in perchlorates, where our DFT code's match a calculation with all the electrons."}, "notes": ["A Bader charge is not an oxidation state: in a salt it's usually smaller, and in an alloy it also counts how the atoms share the space.", "Our own script averages the atoms' charges, and gives any maximum of the density on a bond between two like atoms of a non-metal or metalloid to those atoms.", "Electrons between the atoms, as in an electride, count as an atom's unless the density has a maximum there.", "The values leave out spin–orbit coupling."], "caution": "The crystal's structure or ground state is in some doubt; see the notes after the results.", "values": {"mean_charges_e": {"Ti": 1.12, "Ta": 0.08, "Sn": -1.28}, "mean_basin_volumes_Å3": {"Ti": 12.8, "Ta": 18.3, "Sn": 27.6}}, "structure": {"cell": {"a": 4.468, "b": 19.516, "c": 3.526}, "sites": [["Ti", "4c", 0, 0.1837, 0.25], ["Ta", "4c", 0, 0.5557, 0.25], ["Ta", "4c", 0, 0.9386, 0.25], ["Sn", "4c", 0, 0.3284, 0.25]], "relaxed_in": "r²SCAN", "starting_structure": "a calculated one from the Alexandria database"}, "ground_state": {"method": "r²SCAN", "program": "our DFT code", "energy_above_hull_meV_per_atom": 62, "magnetic_order": "antiferromagnetic"}, "notes_on_the_results": {"notes": ["The remaining notes are on the crystal's structure and ground state.", "DFT often gives a metal weak moments that the real one lacks, so this one's may not be real.", "In its magnetic order, a distortion strains the crystal by up to 0.3% and shifts atoms by up to 0.03 Å, which is averaged out in the structure that is given."]}, "run_times": {"this_property": ["Our DFT code, r²SCAN single point with Bader charges (16 atoms, 384 k-points, spin-polarised): 3.9 min on 16 vCPUs (AMD EPYC)."]}}